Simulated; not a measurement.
{"formula": "Sr2Ag3Zn", "space_group": "Fmmm", "property": "relaxed structure and formation energy", "method": {"name": "r²SCAN", "program": "dft", "known_error": "On alloys and other crystals with few anions or none in our tests, it missed measured formation enthalpies by 0.05 eV per atom and volumes by 1.5% on average. Its competing phases and elements may have used any of our builds. Put on one zero, their energies agreed within 0.13 meV per atom in nine of ten, but about one magnetic run in fifty ended in another state."}, "notes": ["A learned potential took the relaxation's first steps, and DFT finished it. No distortion of lower symmetry was looked for, except any that an order of spins or orbitals brings, so the crystal may be unstable against one.", "The hull is built from a list of measured and predicted phases of these elements, in the same method. Most of those were relaxed by a learned potential and then loosely by DFT, which in a few left the potential's cell as it was.", "In our tests the cohesive energies of 22 transition metals missed by 0.4 eV per atom on average, and a compound carries its elements' errors in proportion.", "The states at the Fermi level are averaged over about 0.1 eV.", "A label such as Sr1 counts that element's sites, in the structure's order.", "The formation energy is relative to fcc Sr (ferromagnetic in r²SCAN, unlike the real metal; the moments lower that metal by about 8 meV per Sr atom), fcc Ag and hcp Zn.", "Our list of phases has no other structure of this formula, so none was compared."], "values": {"formation_energy_eV_per_atom": -0.268, "energy_above_hull_meV_per_atom": 14, "cohesive_energy_eV_per_atom": 2.55, "band_gap_eV": 0.0, "states_at_fermi_level_per_eV_per_atom": 0.5, "unenhanced_sommerfeld_coefficient_mJ_per_K2_per_mol_of_atoms": 1.18, "density_g_per_cm3": 5.92, "volume_Å3_per_atom": 26.36, "magnetic_order": "none", "dimensions_of_bonding": 3, "is_polar": false, "nearest_neighbours_Å": {"Ag–Zn": 2.62, "Sr–Ag": 3.38}, "neighbours": {"Sr1": "8 Ag (4 at 3.38 and 4 at 3.39 Å) and 4 Zn at 3.42 Å", "Sr2": "10 Ag (4 at 3.40, 2 at 3.45 and 4 at 3.47 Å) and 2 Zn at 3.42 Å", "Ag1": "1 Zn at 2.62 Å, 2 Ag at 2.78 Å and 6 Sr (4 at 3.39 and 2 at 3.45 Å)", "Ag2": "1 Zn at 2.62 Å, 2 Ag at 2.77 and 2.78 Å and 6 Sr (2 at 3.38, 2 at 3.40 and 2 at 3.47 Å)", "Zn": "3 Ag at 2.62 Å and 6 Sr at 3.42 Å"}, "lowest_mixture_of_other_formulas": [{"formula": "SrAg2", "space_group": "Imma", "share_of_atoms": 0.6, "formation_energy_eV_per_atom": -0.287, "structure_is_from": "the Materials Project"}, {"formula": "SrAg", "space_group": "Pnma", "share_of_atoms": 0.2, "formation_energy_eV_per_atom": -0.289, "structure_is_from": "the Materials Project"}, {"formula": "SrZn5", "space_group": "Pnma", "share_of_atoms": 0.2, "formation_energy_eV_per_atom": -0.26, "structure_is_from": "the Materials Project"}], "energy_above_that_mixture_meV_per_atom": 14}, "structure": {"cell": {"a": 8.366, "b": 9.372, "c": 16.138}, "sites": [["Sr", "8f", 0.25, 0.25, 0.25], ["Sr", "8g", 0.2473, 0, 0], ["Ag", "8i", 0, 0, 0.1708], ["Ag", "16m", 0, 0.2426, 0.4142], ["Zn", "8i", 0, 0, 0.3332]], "relaxed_in": "r²SCAN", "before_relaxation": {"source": "a calculated one from the Alexandria database", "space_group": "Fmmm", "cell": {"a": 8.284, "b": 9.464, "c": 16.493}, "sites": [["Sr", "8f", 0.25, 0.25, 0.25], ["Sr", "8g", 0.2469, 0, 0], ["Ag", "8i", 0, 0, 0.1714], ["Ag", "16m", 0, 0.2429, 0.4147], ["Zn", "8i", 0, 0, 0.3331]]}}, "notes_on_the_results": {"notes": ["The relaxed crystal is itself among the listed phases, one from Alexandria.", "No lower state came from starting with parallel spins."]}, "run_times": {"relaxation_and_ground_state": ["The learned potential PET-MAD, first guess at the structure, which DFT may not use (12 atoms): 12 s on 4 vCPUs (AMD EPYC).", "r²SCAN single point, 2 runs (12 atoms): 14 s (128 k-points, light settings) and 15 s (32 k-points, spin-polarised) on 4 vCPUs (AMD EPYC).", "r²SCAN single point, 3 runs (12 atoms): from 8 s (288 k-points) to 12 s (128 k-points, spin-polarised, light settings) on 16 vCPUs (AMD EPYC), summing to 31 s.", "r²SCAN relaxation, 2 runs (12 atoms): 15 s (128 k-points, 5 steps) and 24 s (288 k-points, 4 steps) on 16 vCPUs (AMD EPYC).", "r²SCAN single point with band energies (12 atoms, 189 k-points, bands at 137 k-points): 20 s on 16 vCPUs (AMD EPYC).", "Together these used 27 vCPU-minutes."]}}